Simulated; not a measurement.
{"formula": "Ba2Pd2Si", "space_group": "Fdd2", "property": "optical response and colour of a metal", "method": {"name": "r²SCAN", "program": "dft", "known_error": "In our tests on 21 metals, its reflectance near 633 nm missed the measured one by 4 percentage points in the median, but by 19 to 28 in copper, TiN and AuAl₂, and in an earlier test by 38 in VN."}, "notes": ["The spectrum is that of independent particles, without local fields or spin–orbit coupling. The free electrons' damping isn't calculated, but taken as 0.1 eV. The transitions between bands are smeared by 0.1 eV, and their lifetimes, which would smooth peaks and dips, are left out.", "A reflectance is a flat surface's at normal incidence, and the colour is that of its mirror reflection in daylight. They and ε are means over polarisations. The film is free-standing and has that mean ε, and the sunlight is AM1.5G. The sphere is far smaller than the wavelength, and a value for a range is a mean over photon energy."], "caution": "Some of these results are doubtful; see the notes after them.", "values": {"unscreened_plasma_energy_of_free_electrons_eV": null, "polarisation_of_plasmon_and_onset": "none, as they are those of the mean ε", "lowest_plasmon_eV": null, "interband_onset_eV": null, "reflectance_percent": {"450 nm": 42, "550 nm": 47, "633 nm": 57, "650 nm": 57}, "permittivity_at_633_nm": {"ε1": -5.4, "ε2": 18}, "interband_ε2": {"0.5 eV": 27, "0.75 eV": 27, "1 eV": 29, "1.25 eV": 31, "1.5 eV": 26, "2 eV": 16, "3 eV": 8.5, "5 eV": 6.5}, "plasmonic_quality_−ε1/ε2_at_633_nm": 0.3, "colour_CIELAB": {"L*": 75, "a*": 5, "b*": 8, "C*": 10}, "sunlight_absorbed_by_an_opaque_piece_percent": 48, "daylight_through_a_10_nm_film_percent": 36, "width_of_hyperbolic_range_eV": 0.0, "absorption_of_a_small_sphere_in_water_um2_per_um3": {"400 to 700 nm": 21, "700 to 1350 nm": 4.5}, "mean_interband_ε2_from_800_to_2500_nm": 28}, "structure": {"cell": {"a": 10.798, "b": 15.46, "c": 6.207}, "sites": [["Ba", "16b", 0.0805, 0.2, 0], ["Pd", "16b", 0.0943, 0.1294, 0.4916], ["Si", "8a", 0, 0, 0.2948]], "relaxed_in": "r²SCAN", "starting_structure": "a guess, made by putting other elements into a structure that a learned potential had relaxed, and scaling its cell"}, "ground_state": {"method": "r²SCAN", "program": "dft", "energy_above_hull_meV_per_atom": 38, "magnetic_order": "none"}, "notes_on_the_results": {"notes": ["In this method it is a semimetal, whose few free carriers depend on how the Fermi level is smeared. Their plasma energy comes out about 0.8 eV (0.8 along a, 1.1 along b and 0.6 along c), which is too rough to count as a value, and the plasmon gets none either.", "Up to 8 eV, the mean ε₂ of the transitions between bands has a local peak of 33 at 1.2 eV. It is already over 1 at 0.3 eV, the lowest energy that is looked at, so no onset is given.", "At 633 nm, by axis, ε is −3.2 + 18i along a, −11 + 22i along b and −1.4 + 13i along c. Depending on the polarisation, it reflects 56% along a, 67% along b and 49% along c, a contrast of 17 points by the unrounded values.", "The absorption of a small sphere of it in water has no strong, clear peak between 0.5 and 5 eV, but rises to 79 μm² per μm³ by 5 eV. The sphere's plasmon needs ε₁ near −3.5 and a small ε₂.", "From 2.09 eV to 3.44 eV, ε₁ is negative for one polarisation and positive for another, and that is the widest of several such stretches. But to count as hyperbolic it has to be larger in size than ε₂ in both, and no such range is 0.05 eV wide. Within that stretch it comes nearest at 2.32 eV, where ε is −1.7 + 12i along a, −4.5 + 9.8i along b and 4.2 + 9.1i along c.", "The remaining notes are on the crystal's structure and ground state.", "The ground state's bands, in r²SCAN, touch or overlap only slightly, and that functional can close a real gap."]}, "run_times": {"this_property": ["r²SCAN single point with independent-particle optics (10 atoms, 240 k-points, 120-point k-mesh for the optics, 172 bands, k·p interpolation between the k-points): 2.9 min on 4 vCPUs (AMD EPYC)."]}}